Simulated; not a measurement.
{"material": "amorphous ZrSiO₄", "defect": "La in place of Zr", "method": "These results are calculated by density functional theory, in the hybrid HSE06 unless a key names another functional. The film is modelled by 6 periodic cells, with no surface, which were chosen from 8 for a low energy, a wide gap and few dangling bonds. First the learned potential PET-MAD-S 1.6 quenched them from the melt at about 70 K/ps, with springs to keep hot anions from pairing. r²SCAN then aged each by keeping whichever of over 100 local disturbances lowered it, and r²SCAN+rVV10 relaxed it to zero stress. Plain r²SCAN then relaxed its atoms once more. Each site is a random Zr atom of a cell. The film only relaxes about the defect, and isn't melted or annealed with it, so an impurity that was there during growth may be bonded otherwise. Our plane-wave PAW DFT code relaxed each charge at fixed volume and spin, first in r²SCAN (500 eV) from distorted starts and from the neighbouring charges' structures, and then in HSE06 (450 eV) from the best of those, at Γ. Spin–orbit coupling and zero-point motion are left out. Charged cells have Kumagai and Oba's correction, and vertical levels that of Gake et al., both in our own code, with the film's dielectric constants from perturbation theory in r²SCAN, at Γ in one to three of its cells.", "known_error": "In our tests, mostly on vacancies, H and main-group guests in oxides and nitrides, a site's thermodynamic level in HSE06 moved by 0.05 eV in VASP at the same structures (root mean square), by 0.2 in a cell four times as large, and by 0.2 with 60% more starts, which moved a mean of six sites by 0.1. Most hardly moved, and a few by 1 eV or more. Those starts moved HSE06's vertical levels by 0.4 eV, and formation energies in both HSE06 and r²SCAN by 0.2, apart from two sites in Si₃N₄. Where we compared them, HSE06's gaps of such cells lay from about 1.5 eV under measured ones (SiO₂ and AlN) to about 1 over (Nb₂O₅), so whether a level near an edge is in a real film's gap isn't settled.", "check_against_measurements": "In HSE06, eleven vertical levels in amorphous oxides were 0.9 eV from measured absorption, photoemission and detrapping energies (root mean square), which misses our bar of 0.6, though an absorption also has the attraction that these leave out. The error in a change was 1.2 eV, against 2.1 for predicting none. HSE06's thermodynamic levels in two silicate glasses failed against redox potentials in melts: under 80% of pairs were in order, and changes were worse than predicting none. A melt compensates each charge and these cells don't, and the errors follow the defect's charge, by about 1 eV for each unit.", "definitions": "A level is the Fermi level at which two relaxed charges are equal in energy, whatever barrier lies between them. A vertical level keeps the atoms of its first charge, and has no attraction between electron and hole. Each method's edges are its own highest filled and lowest empty levels of the same cell with nothing added. They can be tail states, and they and the film's own traps can lie on the miscoordinated atoms that a fast quench leaves. U is the level at which a charge gains an electron less that at which it loses one. It is given only at sites where every carrier is on or beside the defect, and the spin on the La changes in both steps with no bond between anions made or broken, so its mean needn't be the difference of the mean levels. A carrier counts as spread if under about half of it lies in a sphere of 15 atoms' volume. So small a cell can't hold a shallow, hydrogen-like state. A state with no unpaired electron is spin-restricted. Each method has its own state of each charge, which is the lowest that it found, except that one with a spread carrier has to be 0.7 eV lower to count, and one with a carrier trapped elsewhere 0.5 eV. Charges that weren't tried can be lower, as the film itself can trap further carriers. A bond is any contact within 0.45 Å of the covalent radii's sum that no third atom bridges at over 80°. Formation energies have the Fermi level at the method's own valence edge, and exchange atoms with double hcp La and ω-Zr. They leave out what the glass itself gained, where undoing the defect shows a gain. If the La held all the change, its formal valence would be the charge plus 4. An atom's spin or share is that in its Voronoi cell.", "charges_tried": ["0", "−1"], "site": "4 of 6", "place_angstrom": [6.13, 6.57, 1.91], "bonds_of_the_Zr_that_was_there_in_r2scan": "O at 2.03, O at 2.05, O at 2.07, O at 2.11, O at 2.21, O at 2.28 Å", "the_host_cells_atoms_by_number_of_bonds_in_r2scan": {"O": {"2": 33, "3": 35, "4": 4}, "Si": {"4": 17, "5": 1}, "Zr": {"6": 12, "7": 6}}, "structure_before_relaxing_made_from_the_r2scan_host": {"lattice_angstrom": [[10.846, 0.21, 0.172], [0.213, 11.21, -0.001], [0.174, 0.002, 11.579]], "positions_angstrom": {"O1": [8.57, 2.97, 5.72], "O2": [5.64, 5.41, 5.76], "O3": [2.3, 5.78, 4.35], "O4": [2.47, 7.05, 11.01], "O5": [10.62, 5.9, 10.34], "O6": [0.46, 8.0, 5.78], "O7": [3.17, 10.49, 6.96], "O8": [10.67, 8.79, 9.89], "O9": [7.76, 0.84, 7.7], "O10": [6.37, 3.26, 7.26], "O11": [8.54, 9.72, 11.1], "O12": [6.51, 10.5, 3.13], "O13": [4.88, 1.15, 6.89], "O14": [5.99, 8.44, 1.15], "O15": [8.59, 6.03, 6.88], "O16": [7.96, 0.76, 4.34], "O17": [9.35, 3.87, 8.25], "O18": [7.89, 5.31, 4.38], "O19": [8.63, 9.18, 2.43], "O20": [5.11, 4.96, 3.17], "O21": [10.16, 7.31, 1.25], "O22": [7.58, 3.14, 3.2], "O23": [6.12, 10.3, 8.49], "O24": [3.49, 7.21, 6.15], "O25": [8.72, 9.7, 8.37], "O26": [3.63, 1.15, 0.22], "O27": [5.93, 10.76, 11.04], "O28": [5.2, 2.65, 4.39], "O29": [7.35, 4.81, 9.73], "O30": [5.32, 3.8, 11.09], "O31": [1.43, 4.14, 6.66], "O32": [4.11, 11.25, 4.72], "O33": [5.93, 7.72, 7.25], "O34": [2.47, 8.64, 8.59], "O35": [10.5, 1.64, 6.96], "O36": [5.76, 6.27, 11.53], "O37": [3.07, 11.15, 2.49], "O38": [9.95, 3.52, 11.6], "O39": [9.89, 1.64, 9.59], "O40": [2.86, 3.35, 3.25], "O41": [3.73, 10.82, 9.44], "O42": [1.37, 2.34, 8.55], "O43": [0.93, -0.23, 8.57], "O44": [7.2, 9.99, 6.17], "O45": [10.65, 5.83, 5.38], "O46": [9.45, 0.94, 0.59], "O47": [3.59, 8.78, 3.79], "O48": [9.92, 4.56, 2.79], "O49": [2.41, 6.13, 8.23], "O50": [8.32, 7.53, 9.67], "O51": [2.47, 1.77, 6.2], "O52": [6.78, 0.91, 1.2], "O53": [3.73, 3.32, 7.87], "O54": [5.7, 1.97, 9.26], "O55": [10.0, 10.4, 5.1], "O56": [10.48, 0.89, 3.0], "O57": [1.19, 0.58, 0.6], "O58": [5.08, 2.56, 1.94], "O59": [4.05, 6.93, 2.04], "O60": [4.88, 8.51, 9.91], "O61": [4.96, 5.71, 9.15], "O62": [3.18, 9.71, 0.42], "O63": [10.66, 6.79, 7.75], "O64": [10.86, 9.95, 1.33], "O65": [8.8, 7.97, 5.36], "O66": [7.84, 5.43, 1.69], "O67": [6.12, 7.45, 3.95], "O68": [1.23, 4.86, 1.47], "O69": [7.8, 2.2, 10.7], "O70": [1.63, 10.22, 4.55], "O71": [11.0, 8.53, 3.45], "O72": [11.0, 3.1, 4.73], "Si73": [10.66, 0.35, 1.49], "Si74": [2.9, 11.24, 0.87], "Si75": [9.88, 7.08, 6.23], "Si76": [3.12, 10.29, 3.84], "Si77": [0.23, 1.2, 8.3], "Si78": [0.4, 9.18, 4.62], "Si79": [2.58, 10.24, 8.44], "Si80": [9.07, 8.97, 9.78], "Si81": [10.16, 8.69, 2.05], "Si82": [5.18, 10.12, 9.76], "Si83": [7.49, 10.5, 7.68], "Si84": [3.55, 0.56, 6.19], "Si85": [9.39, 2.11, 11.12], "Si86": [8.33, 4.58, 2.99], "Si87": [2.26, 2.92, 7.33], "Si88": [5.08, 2.43, 7.86], "Si89": [4.44, 3.47, 3.1], "Si90": [5.85, 5.13, 10.37], "Zr91": [9.0, 5.82, 9.06], "Zr92": [6.68, 3.81, 5.23], "Zr93": [5.59, 1.87, 11.45], "Zr94": [1.73, 6.25, 6.35], "Zr95": [6.93, 6.95, 5.8], "Zr96": [4.05, 6.89, 4.14], "Zr97": [7.11, 10.05, 0.98], "Zr98": [1.15, 4.36, 3.39], "Zr99": [10.35, 5.33, 0.81], "Zr100": [8.01, 9.9, 4.4], "Zr101": [7.82, 2.53, 8.68], "Zr102": [4.26, 7.27, 8.21], "Zr103": [1.16, 7.15, 9.56], "Zr104": [3.88, 7.88, 0.24], "Zr105": [9.87, 1.35, 4.86], "Zr106": [10.11, 4.05, 6.37], "Zr107": [6.4, 1.32, 3.09], "La108": [6.13, 6.57, 1.91]}}, "gap_in_hse06_ev": 5.34, "gap_in_r2scan_ev": 4.04, "levels": [{"charges": "0/−1", "above_valence_edge_in_hse06_ev": 1.36, "below_conduction_edge_in_hse06_ev": 3.98, "above_valence_edge_in_r2scan_ev": 0.65, "notes_on_hse06": ["Here the spin changes on the atoms beside the La, and hardly on the La itself."]}], "vertical_levels": [{"from_charge": "0", "to_charge": "−1", "above_valence_edge_in_hse06_ev": 3.06, "below_conduction_edge_in_hse06_ev": 2.28}, {"from_charge": "−1", "to_charge": "0", "above_valence_edge_in_hse06_ev": 0.05, "below_conduction_edge_in_hse06_ev": 5.29}], "states_in_hse06": [{"charge": "0", "unpaired_electrons": 1, "carriers": "on or beside the defect", "lowest_of_the_charges_tried_at_fermi_levels": "below 1.36 eV", "formation_energy_in_r2scan_ev": 1.2, "bonds_of_the_added_La": "O at 2.33, O at 2.39, O at 2.41, O at 2.53, O at 2.61, O at 2.65, O at 2.66, O at 3.02 Å", "atoms_with_most_spin": [{"atom": "O59", "spin": 0.8, "from_the_added_atom_angstrom": 2.6, "bonds": "Zr at 2.15, Zr at 2.19, La at 2.65 Å"}, {"atom": "O47", "spin": 0.15, "from_the_added_atom_angstrom": 4.0, "bonds": "Si at 1.60, Zr at 2.05 Å"}], "other_minima": [{"uncorrected_energy_over_this_in_hse06_ev": 0.46, "unpaired_electrons": 1}], "unpaired_electrons_tried_in_either_method": [1], "starts": {"HSE06": 3, "r²SCAN": 9}, "largest_force_ev_per_angstrom": 0.03, "relaxed_positions_of_atoms_that_moved_over_0.15_angstrom": {"O1": [8.52, 3.14, 5.59], "O2": [5.78, 5.72, 5.72], "O3": [2.44, 5.79, 4.45], "O11": [8.49, 9.55, 11.15], "O14": [5.85, 8.77, 1.07], "O16": [7.88, 0.7, 4.47], "O18": [7.82, 5.38, 3.94], "O19": [8.51, 8.96, 2.47], "O20": [5.04, 4.93, 3.42], "O21": [10.01, 7.21, 1.25], "O25": [8.76, 9.91, 8.49], "O27": [5.97, 10.95, 10.95], "O30": [5.41, 3.9, 11.22], "O33": [5.88, 7.82, 7.55], "O36": [5.84, 6.42, 11.6], "O37": [3.18, 11.05, 2.51], "O38": [10.17, 3.39, 11.5], "O44": [7.29, 9.83, 6.28], "O47": [3.72, 8.64, 3.77], "O48": [10.03, 4.31, 2.79], "O50": [8.37, 7.56, 9.43], "O52": [6.74, 1.06, 1.2], "O54": [5.68, 2.15, 9.24], "O59": [4.22, 7.02, 2.26], "O64": [10.69, 9.9, 1.37], "O66": [8.2, 5.06, 1.35], "O67": [6.35, 7.91, 4.33], "O68": [1.23, 4.95, 1.59], "O70": [1.69, 10.04, 4.46], "Si76": [3.21, 10.15, 3.83], "Si86": [8.43, 4.37, 2.8], "Si90": [5.9, 5.23, 10.47], "Zr92": [6.67, 4.04, 5.11], "Zr95": [7.0, 7.3, 6.12], "Zr96": [4.27, 6.76, 4.39], "Zr97": [7.07, 10.23, 0.9], "Zr102": [4.21, 7.28, 8.37], "Zr104": [4.06, 7.92, 0.26], "La108": [6.86, 6.92, 2.05]}}, {"charge": "−1", "unpaired_electrons": 0, "lowest_of_the_charges_tried_at_fermi_levels": "above 1.36 eV", "formation_energy_in_r2scan_ev": 1.85, "correction_included_in_hse06_ev": 0.03, "bonds_of_the_added_La": "O at 2.32, O at 2.39, O at 2.40, O at 2.46, O at 2.55, O at 2.65, O at 2.77, O at 2.97 Å", "unpaired_electrons_tried_in_either_method": [0], "starts": {"HSE06": 1, "r²SCAN": 7}, "largest_force_ev_per_angstrom": 0.041, "relaxed_positions_of_atoms_that_moved_over_0.15_angstrom": {"O1": [8.55, 3.12, 5.57], "O2": [5.82, 5.66, 5.79], "O14": [5.91, 8.75, 1.0], "O18": [7.84, 5.37, 3.94], "O19": [8.52, 8.94, 2.47], "O20": [5.12, 4.87, 3.5], "O22": [7.65, 3.02, 3.1], "O25": [8.74, 9.84, 8.43], "O27": [5.97, 10.94, 10.95], "O30": [5.43, 3.89, 11.2], "O33": [5.92, 7.82, 7.56], "O36": [5.91, 6.42, 11.49], "O38": [10.2, 3.4, 11.49], "O48": [10.07, 4.33, 2.79], "O50": [8.38, 7.53, 9.48], "O54": [5.69, 2.15, 9.25], "O59": [4.33, 6.97, 2.17], "O64": [10.68, 9.91, 1.36], "O66": [8.24, 5.07, 1.34], "O67": [6.26, 7.87, 4.3], "Si86": [8.47, 4.38, 2.8], "Si89": [4.43, 3.42, 3.25], "Zr92": [6.66, 4.04, 5.1], "Zr95": [6.96, 7.26, 6.09], "Zr96": [4.23, 6.89, 4.2], "Zr97": [7.1, 10.22, 0.88], "Zr102": [4.23, 7.27, 8.36], "Zr104": [4.07, 7.85, 0.36], "La108": [6.77, 6.85, 2.02]}}]}